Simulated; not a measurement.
{"formula": "Li3LaI6", "space_group": "C2", "property": "relaxed structure and formation energy", "method": {"name": "r²SCAN+rVV10", "program": "our DFT code"}, "notes": ["A learned potential took the relaxation's first steps, and DFT finished it. No distortion of lower symmetry was looked for, except any that an order of spins or orbitals brings, so the crystal may be unstable against one.", "The values with spin–orbit coupling rest on a further run, with no atom moved. All the others leave it out. In our tests on six compounds, our DFT code and VASP differed by 0.01 eV per atom on average in the coupling's effect on the formation energy.", "The hull is built from a list of measured and predicted phases of these elements, in the same method. Most of those were relaxed by a learned potential and then loosely by DFT, which in a few left the potential's cell as it was.", "A label such as Li1 counts that element's sites, in the structure's order.", "The formation energy is relative to bcc Li, double hcp La and solid I₂.", "The gap of a halide in r²SCAN+rVV10 is typically 25 to 35% too narrow, by our tests.", "With spin–orbit coupling a gap in r²SCAN+rVV10 is usually too narrow, so it needn't be nearer the real one than the gap without."], "structure": {"cell": {"a": 7.498, "b": 13.097, "c": 7.444, "beta": 109.73}, "sites": [["Li", "2a", 0, 0, 0], ["Li", "2a", 0, 0.3433, 0], ["Li", "2b", 0, 0.5095, 0.5], ["La", "2a", 0, 0.6691, 0], ["I", "4c", 0.2367, 0.1622, 0.2532], ["I", "4c", 0.2493, 0.4942, 0.2576], ["I", "4c", 0.2408, 0.3433, 0.7541]], "relaxed_in": "r²SCAN+rVV10", "before_relaxation": {"source": "a calculated one, made by putting other elements into a structure from the Materials Project or the Crystallography Open Database and relaxing it with the learned potential PET-OMat", "space_group": "C2", "cell": {"a": 7.676, "b": 13.344, "c": 7.646, "beta": 109.75}, "sites": [["Li", "2a", 0, 0, 0], ["Li", "2a", 0, 0.3538, 0], ["Li", "2b", 0, 0.5169, 0.5], ["La", "2a", 0, 0.6712, 0], ["I", "4c", 0.2389, 0.1588, 0.2435], ["I", "4c", 0.2388, 0.4987, 0.2572], ["I", "4c", 0.2427, 0.3455, 0.7689]]}}, "values": {"formation_energy_eV_per_atom": -1.494, "energy_above_hull_meV_per_atom": 34, "cohesive_energy_eV_per_atom": 3.28, "band_gap_eV": 3.51, "gap_is_direct": false, "least_direct_gap_eV": 3.54, "density_g_per_cm3": 4.45, "volume_Å3_per_atom": 34.4, "magnetic_order": "none", "formation_energy_with_spin_orbit_eV_per_atom": -1.479, "band_gap_with_spin_orbit_eV": 3.15, "least_direct_gap_with_spin_orbit_eV": 3.15, "dimensions_of_bonding": 3, "is_polar": true, "nearest_neighbours_Å": {"Li–I": 2.94, "La–I": 3.15}, "neighbours": {"Li1, Li2 and Li3": "6 I at 2.94 to 3.17 Å [LiI₆ octahedron, angles 83 to 96°]", "La": "6 I (2 at 3.15 and 4 at 3.16 Å) [LaI₆ octahedron, angles 87 to 94°]", "I1": "3 Li (1 at 2.97, 1 at 2.99 and 1 at 3.17 Å) and 1 La at 3.16 Å", "I2 and I3": "3 Li at 2.94 to 3.11 Å and 1 La at 3.15 to 3.16 Å"}, "lowest_mixture_of_other_formulas": [{"formula": "LiI", "space_group": "Fm-3m", "share_of_atoms": 0.6, "formation_energy_eV_per_atom": -1.365, "structure_is_from": "the Materials Project"}, {"formula": "LaI3", "space_group": "Cmcm", "share_of_atoms": 0.4, "formation_energy_eV_per_atom": -1.773, "structure_is_from": "the Materials Project"}], "energy_above_that_mixture_meV_per_atom": 34}, "notes_on_the_results": {"notes": ["Through their 6 I, Li1 and Li2 each share edges with 5 Li and 3 La, and corners with 2 Li (Li–I–Li 173 to 175°). Through its 6 I, Li3 shares edges with 4 Li and 2 La, and corners with 4 Li (Li–I–Li 173 to 175°) and 2 La. Through its 6 I, La shares edges with 8 Li, and corners with 2 Li.", "Another structure of this formula, one from Alexandria in space group P2_1/m, lies 3 meV per atom above the crystal, which counts as a tie, and its volume is about 4% larger.", "No moments survive from a start with parallel spins.", "The band gap is indirect, from Γ to a point near k = (0.65, 0, −0.4). The least direct gap lies at Γ. Here k is in the reciprocal axes of the conventional cell."], "on_the_method": {"known_error": "On compounds with a large volume per atom in our tests, it missed measured formation enthalpies by 0.06 eV per atom and volumes by 1.7% on average. Its competing phases and elements may have used any of our builds. Put on one zero, their energies agreed within 0.13 meV per atom in nine of ten, but about one magnetic run in fifty ended in another state."}}, "run_times": {"relaxation_and_ground_state": ["The learned potential PET-MAD, first guess at the structure, which DFT may not use (10 atoms): 11 s on 4 vCPUs (AMD EPYC).", "Our DFT code, r²SCAN+rVV10 single point, 2 runs (10 atoms, 3×3×3 k-mesh): 10 s and 33 s (spin-polarised) on 4 vCPUs.", "Our DFT code, r²SCAN+rVV10 single point (10 atoms, 5×5×5 k-mesh): 15 s on 16 vCPUs (Intel Xeon).", "Our DFT code, r²SCAN+rVV10 relaxation (10 atoms, 3×3×3 k-mesh, 7 steps): 13 s on 16 vCPUs (Intel Xeon).", "Our DFT code, r²SCAN+rVV10 single point with band energies (10 atoms, 3×3×3 k-mesh, bands at 77 k-points): 13 s on 16 vCPUs (Intel Xeon).", "Our DFT code, r²SCAN+rVV10 single point with band energies (10 atoms, 3×3×3 k-mesh, bands at 15 k-points): 24 s on 4 vCPUs (Intel Xeon).", "Our DFT code, r²SCAN+rVV10+SOC single point with band energies, 2 runs (10 atoms, 3×3×3 k-mesh): 20 s (bands at 11 k-points) and 33 s (with a search for the band edges over many further k-points) on 16 vCPUs (Intel Xeon).", "Together these used 30 vCPU-minutes."]}}